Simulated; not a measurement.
{"material": "Os(0001) on ZrO₂(110) (polar orthorhombic hafnia structure)", "family": "metal films on oxides and halides", "design": {"metal": "Os(0001)", "substrate": "o-ZrO2(110)"}, "interface": "Os(0001) on ZrO₂(110) (polar orthorhombic hafnia structure)", "metal_structure": "hcp", "model": "A clean film on a clean face, at 0 K. It is strained to a common cell with at least six of its atoms to a layer, and never to a smaller one or a multiple of that, even where the two lattices match, so it usually meets the face at many different sites. The work of adhesion is the work to part them, or twice the metal's surface energy if that is less. The contact angle follows from it by the Young–Dupré equation.", "method": "r²SCAN+rVV10 with PAW at 450 eV, in the DFT code. The learned potential PET-MAD searched for the face's reconstruction and the film's placing, and DFT relaxed the lowest that it found, with the ceramic's lower half held and the film's outer layers rigid. There is no dipole correction. Each material's crystal and surface energy, and an insulator's band edges, were calculated once beforehand, and aren't among this design's timed runs.", "check_against_measurements": {"summary": "The work of adhesion was compared with published wetting, mostly read at second hand (Harding 1970, Ogino 1973, Li 1992, Gladkikh 2015, and others). Nearly all is of liquid drops, whose works were divided by 0.78, the median ratio of the liquids' measured tensions to the calculated surface energies. On 46 pairs, changes were 0.73 J/m² off, against 0.84 for predicting none, but changes of substrate alone were no better than predicting none, and Fe, Co and Ni on silica came out about 1 J/m² too low. So the least change is supported only for a change of metal. A single contact angle, fitted to all pairs, does better, at 0.60. Pairs that reacted in the laboratory were left out, though some are allowed here, such as Ti on MgO. The angle was not scored, and the height and the barrier are unchecked. Three pairs that were found later, on Y₂O₃ and BaTiO₃, were missed by 0.4 to 0.6 J/m², and leave those figures nearly as they are. Only 16 of the listed crystals were compared, so the rest are unchecked, as are films of Sb, Bi and compounds.", "properties": {"work of adhesion": {"bar": "missed, with an error in a change of 0.73 J/m² where at most 0.45 was allowed, and 73% of signs right where 80% were needed", "least_change_taken_as_resolved": "0.8 J/m²"}}, "failed": {"a work of adhesion's change between two substrates": "an error in a change of 0.68 J/m², against a bar of 0.45 and 0.60 for predicting no change"}}, "work_of_adhesion_J_per_m2": 1.95, "work_to_part_J_per_m2": 1.95, "work_to_part_before_sides_relax_J_per_m2": 2.71, "work_to_part_by_PET_MAD_J_per_m2": 1.47, "given_back_as_sides_relax_J_per_m2": {"film": 0.15, "ceramic": 0.6}, "contact_angle_degrees": 118, "metal_surface_energy_J_per_m2": 3.64, "ceramic_surface_energy_mean_of_both_faces_J_per_m2": 1.87, "first_layer_above_highest_ceramic_atom_angstrom": 2.08, "first_layer_to_nearest_ceramic_atom": {"Os–O": {"least_angstrom": 2.09, "mean_angstrom": 2.63, "film_atoms": 11, "film_atoms_near_the_least": 6, "near_means_within_angstrom": 0.35}, "Os–Zr": {"least_angstrom": 2.68, "mean_angstrom": 3.1, "film_atoms": 11, "film_atoms_near_the_least": 4, "near_means_within_angstrom": 0.35}}, "in_the_top_angstrom_of_a_cell_of_the_bare_face": "4 O and 2 Zr", "area_angstrom2": 74.3, "film_principal_strains": [0.0522, -0.0055], "angle_as_laid_between_film_shortest_in_plane_bond_and_face_shortest_repeat_degrees": 13.5, "k_mesh": [4, 3, 1], "electron_barrier_with_HSE06_edges_eV": 2.43, "ceramic_HSE06_gap_on_its_mesh_eV": 5.52, "barrier_range_over_the_middle_atoms_eV": 0.41, "barrier_definition": "The bulk's HSE06 conduction edge, lined up on the electrostatic potential at the slab's middle atoms, less the slab's r²SCAN+rVV10 Fermi level. The range is the span of those atoms' line-ups. That span is between single sites of a thin, relaxed slab, and isn't the mean's error. In 173 test designs the innermost atoms alone moved the mean by at most about 0.25 eV.", "bulk_HSE06_and_r2SCAN_edges_seconds_on_16_CPUs": 137, "crystals": ["ZrO₂ is indexed in Pca21, with a = 5.271 Å, b = 5.061 Å, c = 5.084 Å, as DFT relaxed it. It started from the Materials Project's entry mp-556605, which PET-MAD relaxed first."], "structure_relaxed_by_PET_MAD": {"cell_angstrom": [[-7.308, 0.0, 0.0], [0.0, -10.169, 0.0], [0.0, 0.0, 29.025]], "elements": ["O", "O", "O", "O", "O", "O", "Zr", "Zr", "Zr", "Zr", "O", "O", "O", "O", "Zr", "Zr", "Zr", "Zr", "O", "O", "O", "O", "O", "O", "O", "O", "O", "O", "O", "O", "Zr", "Zr", "Zr", "Zr", "O", "O", "O", "O", "Zr", "Zr", "Zr", "Zr", "O", "O", "O", "O", "O", "O", "O", "O", "O", "O", "O", "O", "Zr", "Zr", "Zr", "Zr", "O", "O", "O", "O", "Zr", "Zr", "Zr", "Zr", "O", "O", "O", "O", "O", "O", "Os", "Os", "Os", "Os", "Os", "Os", "Os", "Os", "Os", "Os", "Os", "Os", "Os", "Os", "Os", "Os", "Os", "Os", "Os", "Os", "Os", "Os", "Os", "Os", "Os", "Os", "Os", "Os", "Os", "Os", "Os", "Os", "Os", "Os", "Os", "Os", "Os", "Os", "Os", "Os", "Os", "Os", "Os", "Os"], "positions_angstrom": [[-2.486, -3.877, 5.5], [-2.486, -8.962, 5.5], [-6.895, -1.652, 5.522], [-6.895, -6.737, 5.522], [-2.376, -1.245, 5.686], [-2.376, -6.33, 5.686], [-4.077, -5.068, 5.941], [-4.077, -10.152, 5.941], [-0.707, -5.159, 5.969], [-0.707, -0.075, 5.969], [-5.995, -4.239, 6.035], [-5.995, -9.323, 6.035], [-4.48, -1.805, 6.818], [-4.48, -6.889, 6.818], [-2.503, -2.55, 7.251], [-2.503, -7.635, 7.251], [-6.332, -2.519, 7.267], [-6.332, -7.603, 7.267], [-0.806, -3.813, 7.598], [-0.806, -8.898, 7.598], [-3.681, -4.342, 7.717], [-3.681, -9.427, 7.717], [-0.748, -1.252, 7.718], [-0.748, -6.336, 7.718], [-5.965, -3.821, 9.092], [-5.965, -8.905, 9.092], [-3.103, -1.83, 9.13], [-3.103, -6.914, 9.13], [-5.863, -1.271, 9.201], [-5.863, -6.356, 9.201], [-0.378, -5.062, 9.422], [-0.378, -10.147, 9.422], [-4.197, -5.102, 9.591], [-4.197, -0.018, 9.591], [-2.206, -4.374, 10.001], [-2.206, -9.458, 10.001], [-0.686, -1.832, 10.475], [-0.702, -6.919, 10.454], [-6.02, -2.544, 10.889], [-6.05, -7.63, 10.898], [-2.491, -2.537, 11.05], [-2.515, -7.631, 11.038], [-4.346, -3.822, 11.281], [-4.375, -8.909, 11.263], [-7.098, -4.374, 11.35], [-7.14, -9.439, 11.345], [-4.207, -1.283, 11.36], [-4.253, -6.366, 11.374], [-2.136, -3.812, 12.762], [-2.245, -8.9, 12.798], [-6.541, -1.807, 12.747], [-6.662, -6.899, 12.771], [-2.004, -1.272, 12.935], [-2.073, -6.358, 12.842], [-3.843, -5.089, 13.047], [-3.9, -10.184, 13.076], [-0.381, -5.085, 13.186], [-0.373, -0.016, 13.197], [-5.664, -4.466, 13.706], [-5.738, -9.412, 13.65], [-4.125, -1.897, 14.086], [-4.239, -6.886, 14.171], [-2.203, -2.587, 14.635], [-2.288, -7.645, 14.569], [-5.96, -2.598, 14.602], [-6.083, -7.66, 14.623], [-0.446, -3.731, 14.867], [-0.711, -8.932, 14.891], [-3.041, -4.449, 15.005], [-3.453, -9.511, 15.011], [-0.078, -1.171, 15.042], [-0.533, -6.403, 14.991], [-9.429, -11.885, 17.218], [-6.804, -11.046, 17.059], [-11.206, -9.872, 16.995], [-10.112, -14.669, 17.068], [-7.438, -13.776, 17.066], [-12.043, -12.831, 17.166], [-10.732, -17.388, 17.169], [-7.972, -16.504, 17.072], [-12.682, -15.574, 17.169], [-8.566, -19.25, 17.074], [-5.978, -18.344, 17.249], [-10.447, -13.133, 19.226], [-7.763, -12.181, 19.199], [-12.415, -11.197, 19.16], [-11.091, -15.831, 19.235], [-8.47, -14.961, 19.168], [-5.825, -14.028, 19.208], [-11.731, -18.665, 19.248], [-9.092, -17.714, 19.177], [-6.455, -16.751, 19.235], [-9.761, -10.251, 19.197], [-7.133, -19.617, 19.218], [-9.339, -11.864, 21.369], [-6.682, -10.94, 21.369], [-11.332, -10.015, 21.369], [-10.003, -14.637, 21.369], [-7.346, -13.713, 21.369], [-11.996, -12.788, 21.369], [-10.668, -17.411, 21.369], [-8.01, -16.486, 21.369], [-12.661, -15.562, 21.369], [-8.675, -19.259, 21.369], [-6.017, -18.335, 21.369], [-10.446, -13.097, 23.525], [-7.789, -12.172, 23.525], [-12.439, -11.248, 23.525], [-11.11, -15.87, 23.525], [-8.453, -14.946, 23.525], [-5.796, -14.021, 23.525], [-11.775, -18.643, 23.525], [-9.118, -17.719, 23.525], [-6.46, -16.794, 23.525], [-9.782, -10.323, 23.525], [-7.124, -19.568, 23.525]]}, "structure_relaxed_by_DFT": {"cell_angstrom": [[-7.308, 0.0, 0.0], [0.0, -10.169, 0.0], [0.0, 0.0, 29.025]], "elements": ["O", "O", "O", "O", "O", "O", "Zr", "Zr", "Zr", "Zr", "O", "O", "O", "O", "Zr", "Zr", "Zr", "Zr", "O", "O", "O", "O", "O", "O", "O", "O", "O", "O", "O", "O", "Zr", "Zr", "Zr", "Zr", "O", "O", "O", "O", "Zr", "Zr", "Zr", "Zr", "O", "O", "O", "O", "O", "O", "O", "O", "O", "O", "O", "O", "Zr", "Zr", "Zr", "Zr", "O", "O", "O", "O", "Zr", "Zr", "Zr", "Zr", "O", "O", "O", "O", "O", "O", "Os", "Os", "Os", "Os", "Os", "Os", "Os", "Os", "Os", "Os", "Os", "Os", "Os", "Os", "Os", "Os", "Os", "Os", "Os", "Os", "Os", "Os", "Os", "Os", "Os", "Os", "Os", "Os", "Os", "Os", "Os", "Os", "Os", "Os", "Os", "Os", "Os", "Os", "Os", "Os", "Os", "Os", "Os", "Os"], "positions_angstrom": [[-2.486, -3.877, 5.5], [-2.486, -8.962, 5.5], [-6.895, -1.652, 5.522], [-6.895, -6.737, 5.522], [-2.376, -1.245, 5.686], [-2.376, -6.33, 5.686], [-4.077, -5.068, 5.941], [-4.077, -10.152, 5.941], [-0.707, -5.159, 5.969], [-0.707, -0.075, 5.969], [-5.995, -4.239, 6.035], [-5.995, -9.323, 6.035], [-4.48, -1.805, 6.818], [-4.48, -6.889, 6.818], [-2.503, -2.55, 7.251], [-2.503, -7.635, 7.251], [-6.332, -2.519, 7.267], [-6.332, -7.603, 7.267], [-0.806, -3.813, 7.598], [-0.806, -8.898, 7.598], [-3.681, -4.342, 7.717], [-3.681, -9.427, 7.717], [-0.748, -1.252, 7.718], [-0.748, -6.336, 7.718], [-5.965, -3.821, 9.092], [-5.965, -8.905, 9.092], [-3.103, -1.83, 9.13], [-3.103, -6.914, 9.13], [-5.863, -1.271, 9.201], [-5.863, -6.356, 9.201], [-0.378, -5.062, 9.422], [-0.378, -10.147, 9.422], [-4.197, -5.102, 9.591], [-4.197, -0.018, 9.591], [-2.206, -4.374, 10.001], [-2.206, -9.458, 10.001], [-0.687, -1.841, 10.452], [-0.703, -6.926, 10.431], [-6.022, -2.546, 10.89], [-6.049, -7.63, 10.896], [-2.492, -2.531, 11.052], [-2.513, -7.624, 11.042], [-4.344, -3.815, 11.279], [-4.372, -8.899, 11.253], [-7.088, -4.382, 11.345], [-7.137, -9.438, 11.334], [-4.211, -1.278, 11.348], [-4.248, -6.355, 11.369], [-2.109, -3.812, 12.739], [-2.233, -8.9, 12.774], [-6.554, -1.813, 12.733], [-6.668, -6.893, 12.748], [-1.994, -1.271, 12.903], [-2.06, -6.355, 12.829], [-3.834, -5.08, 13.052], [-3.889, -10.189, 13.076], [-0.377, -5.076, 13.196], [-0.371, -0.018, 13.193], [-5.66, -4.481, 13.723], [-5.738, -9.427, 13.632], [-4.108, -1.934, 14.026], [-4.237, -6.892, 14.122], [-2.187, -2.576, 14.607], [-2.29, -7.645, 14.542], [-5.941, -2.586, 14.592], [-6.077, -7.67, 14.576], [-0.427, -3.725, 14.886], [-0.725, -8.938, 14.875], [-2.993, -4.46, 14.984], [-3.444, -9.54, 14.986], [-0.061, -1.165, 15.031], [-0.542, -6.4, 14.986], [-9.441, -11.919, 17.197], [-6.789, -11.034, 17.058], [-11.207, -9.913, 17.007], [-10.099, -14.665, 17.059], [-7.436, -13.778, 17.057], [-12.035, -12.84, 17.148], [-10.76, -17.427, 17.15], [-7.962, -16.511, 17.076], [-12.67, -15.584, 17.16], [-8.575, -19.269, 17.071], [-5.949, -18.312, 17.212], [-10.454, -13.129, 19.206], [-7.777, -12.186, 19.181], [-12.422, -11.23, 19.142], [-11.091, -15.863, 19.195], [-8.471, -14.968, 19.152], [-5.818, -14.033, 19.182], [-11.752, -18.674, 19.227], [-9.096, -17.725, 19.152], [-6.462, -16.793, 19.209], [-9.768, -10.302, 19.185], [-7.122, -19.602, 19.185], [-9.344, -11.881, 21.293], [-6.687, -10.956, 21.293], [-11.337, -10.032, 21.293], [-10.009, -14.654, 21.293], [-7.351, -13.73, 21.293], [-12.002, -12.805, 21.293], [-10.673, -17.427, 21.293], [-8.016, -16.503, 21.293], [-12.666, -15.578, 21.293], [-8.68, -19.276, 21.293], [-6.023, -18.352, 21.293], [-10.452, -13.113, 23.449], [-7.794, -12.189, 23.449], [-12.445, -11.264, 23.449], [-11.116, -15.887, 23.449], [-8.459, -14.962, 23.449], [-5.801, -14.038, 23.449], [-11.78, -18.66, 23.449], [-9.123, -17.736, 23.449], [-6.466, -16.811, 23.449], [-9.787, -10.34, 23.449], [-7.13, -19.584, 23.449]]}, "run_times": ["search of a film's placings with PET-MAD (116 atoms): 109 s on 16 vCPUs (AMD EPYC).", "r²SCAN+rVV10 relaxation of a slab, 5 runs (44 to 116 atoms): 87 to 669 s each on 16 vCPUs (AMD EPYC, Intel Xeon).", "r²SCAN+rVV10 levels of a slab (116 atoms): 137 s on 16 vCPUs (AMD EPYC)."]}